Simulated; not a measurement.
{"formula": "Ba2SiTe4", "space_group": "P2_1/m", "property": "Seebeck coefficient against doping and temperature", "of": {"carriers": "holes"}, "method": {"name": "Boltzmann equation at a constant relaxation time, on r²SCAN's bands with spin–orbit coupling and without rVV10", "program": "The DFT code and BoltzTraP2 26.3.1", "known_error": "In our only tests with gaps over 1 eV in r²SCAN, on three oxides and TiCoSb, whose gaps reach 2.2 eV, it fell short of all 14 measured coefficients, typically by a third."}, "notes": ["BoltzTraP2 interpolated the bands from 267 k-points that symmetry leaves distinct, and misses further points near the edges by about 1 meV.", "Each mass is that of one parabolic band with as many holes and the same conductivity or Seebeck coefficient.", "While one sign of carrier conducts, the coefficient depends on how the relaxation time changes with energy, and not on its length. The second set of values has scattering in proportion to the density of states, which in doped crystals missed measurements by more, nearly always falling short, and sometimes had the wrong sign.", "The highest power factor is sought among the dopings of 10¹⁷ to 10²¹ per cm³ that give the coefficient the carriers' own sign, and leave the Fermi level within 0.5 eV of the gap.", "Doping only moves the Fermi level in the static crystal's bands, which is crude at 10²¹ per cm³. Phonon drag and polarons are left out, and whether the crystal can be so doped or so heated isn't calculated.", "The remaining notes are on the crystal's structure and ground state.", "The gap in r²SCAN+rVV10 is typically 20 to 30% too narrow, by our tests.", "With spin–orbit coupling a gap in r²SCAN+rVV10 is usually too narrow, so it needn't be nearer the real one than the gap without."], "caution": "Some of these results are doubtful; see the notes after them.", "values": {"net_doping_per_cm3": [1e+18, 1e+19, 1e+20, 1e+21], "seebeck_coefficient_microvolt_per_K": {"300 K": [446, 255, 105, 23], "600 K": [555, 359, 179, 56], "900 K": [616, 421, 232, 87]}, "seebeck_coefficient_with_scattering_by_density_of_states_microvolt_per_K": {"300 K": [371, 184, 45, -6], "600 K": [475, 280, 106, 0], "900 K": [537, 341, 155, 15]}, "seebeck_coefficient_by_axis_microvolt_per_K": {"best conducting": {"300 K": [449, 258, 109, 24], "600 K": [560, 364, 184, 57], "900 K": [622, 426, 236, 85]}, "second": {"300 K": [433, 242, 93, 7], "600 K": [536, 339, 159, 41], "900 K": [596, 399, 211, 79]}, "third": {"300 K": [438, 246, 90, 35], "600 K": [534, 337, 153, 78], "900 K": [590, 403, 217, 119]}}, "conductivity_over_relaxation_time_1e18_per_ohm_m_s": {"300 K": [0.058, 0.56, 4.7, 24], "600 K": [0.046, 0.45, 4.0, 23], "900 K": [0.037, 0.36, 3.4, 22]}, "conductivity_over_relaxation_time_by_axis_1e18_per_ohm_m_s": {"best conducting": {"300 K": [0.13, 1.3, 11, 63], "600 K": [0.11, 1.1, 9.9, 60], "900 K": [0.089, 0.89, 8.3, 55]}, "second": {"300 K": [0.026, 0.25, 1.9, 5.9], "600 K": [0.018, 0.18, 1.5, 6.1], "900 K": [0.013, 0.13, 1.2, 5.9]}, "third": {"300 K": [0.014, 0.13, 1.0, 3.1], "600 K": [0.0097, 0.095, 0.79, 3.4], "900 K": [0.0071, 0.069, 0.61, 3.6]}}, "undoped_seebeck_coefficient_microvolt_per_K": {"600 K": 222, "900 K": 137}, "undoped_seebeck_coefficient_with_scattering_by_density_of_states_microvolt_per_K": {"600 K": 586, "900 K": 329}, "undoped_seebeck_coefficient_by_axis_microvolt_per_K": {"best conducting": {"600 K": 435, "900 K": 299}, "second": {"600 K": -730, "900 K": -570}, "third": {"600 K": 786, "900 K": 489}}, "undoped_conductivity_over_relaxation_time_1e18_per_ohm_m_s": {"600 K": 2e-05, "900 K": 0.0023}, "undoped_conductivity_over_relaxation_time_by_axis_1e18_per_ohm_m_s": {"best conducting": {"600 K": 4.2e-05, "900 K": 0.0049}, "second": {"600 K": 1.3e-05, "900 K": 0.0014}, "third": {"600 K": 5.5e-06, "900 K": 0.00059}}, "undoped_carriers_of_each_sign_per_cm3": {"600 K": 260000000000000.0, "900 K": 3.7e+16}, "fermi_level_below_the_valence_band_top_eV": {"300 K": [-0.07, 0.0, 0.09, 0.32], "600 K": [-0.2, -0.08, 0.06, 0.31], "900 K": [-0.37, -0.19, 0.0, 0.28]}, "conductivity_mass_in_electron_masses": {"300 K": [0.49, 0.5, 0.59, 1.2], "600 K": [0.62, 0.63, 0.7, 1.2], "900 K": [0.77, 0.78, 0.84, 1.3]}, "seebeck_mass_in_electron_masses": {"300 K": [0.69, 0.71, 0.83, 0.75], "600 K": [0.81, 0.81, 0.86, 0.96], "900 K": [0.88, 0.88, 0.9, 1.0]}, "highest_power_factor_over_relaxation_time_1e10_W_per_m_K2_s": {"300 K": 5.3, "600 K": 13, "900 K": 21}, "doping_at_that_power_factor_per_cm3": {"300 K": 7e+19, "600 K": 2e+20, "900 K": 3e+20}, "seebeck_coefficient_at_that_power_factor_microvolt_per_K": {"300 K": 121, "600 K": 150, "900 K": 159}, "gap_of_these_bands_eV": 1.3}, "structure": {"cell": {"a": 7.491, "b": 7.601, "c": 9.634, "beta": 108.84}, "sites": [["Ba", "2e", 0.2176, 0.25, 0.0497], ["Ba", "2e", 0.2785, 0.25, 0.575], ["Si", "2e", 0.7911, 0.25, 0.2077], ["Te", "2e", 0.5924, 0.25, 0.3738], ["Te", "2e", 0.6257, 0.25, 0.9354], ["Te", "4f", 0.0093, 0.5076, 0.2702]], "relaxed_in": "r²SCAN+rVV10", "starting_structure": "a calculated one from the Materials Project"}, "ground_state": {"method": "r²SCAN+rVV10", "program": "dft", "energy_above_hull_meV_per_atom": 3, "magnetic_order": "none"}, "notes_on_the_results": {"notes": ["The bands have a gap of 1.30 eV, against a gap of 1.44 eV without spin–orbit coupling.", "Within 0.3 eV of their top, the valence bands have maxima at Γ (one valley).", "The undoped values hang on the gap, and the coefficient above all on the assumption that electrons and holes have the same relaxation time. At 600 and 900 K they hold only for a perfect crystal, since a real one's defects can outnumber so few carriers. At 600 K the coefficient can be tens of μV/K off, since the sums count no state over 18 kT from the Fermi level. At 300 K the gap is too wide for the sums to give them.", "The values without an axis are for grains of all orientations side by side. In so low a symmetry the axes are the conductivity's principal ones, which are found anew at each doping and temperature. It can conduct under 5% as well along the third as it does at best, so the coefficient there is of little use, and a few carriers of the other sign can set it.", "The remaining notes are on the crystal's structure and ground state.", "Learned potentials relaxed some other structures of this formula and put them higher, and DFT didn't calculate them, so one may still be lower."]}, "run_times": {"this_property": ["r²SCAN single point, 2 runs (14 atoms): 10 s (3×3×3 k-mesh) and 87 s (72 k-points) on 4 vCPUs.", "r²SCAN single point with band energies, 2 runs (14 atoms, 3×3×3 k-mesh): 12 s (bands at 10 k-points) and 41 s (bands at 55 k-points) on 4 vCPUs.", "r²SCAN+SOC single point with band energies, 4 runs (14 atoms, 3×3×3 k-mesh): from 25 s (bands at 21 k-points) to 2.1 min (bands at 150 k-points) on 16 vCPUs (AMD EPYC), summing to 4.3 min.", "BoltzTraP2, band interpolation and Boltzmann transport (14 atoms, 11 bands, 267 irreducible k-points): 11 s on 4 vCPUs (AMD EPYC).", "BoltzTraP2, band interpolation and search for valleys (14 atoms, 11 bands, 267 irreducible k-points): 7 s on 4 vCPUs (AMD EPYC).", "Together these used 81 vCPU-minutes."]}}